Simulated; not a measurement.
{"formula": "RbTb(SeO4)2", "space_group": "P-3", "property": "band gap", "method": {"name": "HSE06, without phonons or spin–orbit coupling", "program": "our DFT code"}, "notes": ["Real 4f levels can lie within the gap, and absorb light below it.", "The remaining notes are on the crystal's structure and ground state.", "Tb is calculated as trivalent, with its 4f electrons held in the core, so their moment and levels are left out. Its PAW file is pslibrary's, regenerated with an added f projector that was set by agreement with VASP."], "structure": {"cell": {"a": 5.425, "c": 8.448}, "sites": [["Rb", "1a", 0, 0, 0], ["Tb", "1b", 0, 0, 0.5], ["Se", "2d", "1/3", "2/3", 0.265], ["O", "2d", "1/3", "2/3", 0.0741], ["O", "6g", 0.0803, 0.3583, 0.3342]], "relaxed_in": "r²SCAN", "starting_structure": "a calculated one from the Alexandria database"}, "values": {"band_gap_eV": 6.15, "gap_type": "direct", "valence_top_at": "Γ", "conduction_bottom_at": "Γ", "least_direct_gap_eV": 6.15}, "ground_state": {"method": "r²SCAN", "program": "our DFT code", "energy_above_hull_meV_per_atom": 0, "band_gap_eV": 4.88, "magnetic_order_without_4f_moments": "none"}, "notes_on_the_results": {"notes": ["The remaining notes are on the crystal's structure and ground state.", "Tb's filled 4f level can really lie above the anions' bands, and narrow the gap greatly. Tb₂O₃'s measured optical gap is 3.8 eV (quoted by Gillen et al., arXiv:1208.0503), while in our test HSE06 gave 5.1 with Tb's 4f shell frozen."], "on_the_method": {"known_error": "In our tests on 19 crystals other than halides to which it gave over 6 eV, HSE06 missed the measured gap, mostly an edge of absorption, by 0.65 eV on average, and was usually too narrow."}}, "run_times": {"this_property": ["Our DFT code, HSE06 single point with band energies (12 atoms, 24 k-points, bands at 1 k-point): 26 s on 16 vCPUs (Intel Xeon)."]}}